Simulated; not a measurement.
{"formula": "BaSrGaGe", "space_group": "Amm2", "property": "Bader charges", "method": {"name": "r²SCAN, with Bader's analysis of the density", "program": "our DFT code", "known_error": "In our tests on over 100 crystals, our DFT code's and VASP's mean charges of an element differed by 0.01 e in the median, and by about 0.3 e at most, in perchlorates, where our DFT code's match a calculation with all the electrons."}, "notes": ["A Bader charge is not an oxidation state: in a salt it's usually smaller, and in an alloy it also counts how the atoms share the space.", "Our own script averages the atoms' charges, and gives any maximum of the density on a bond between two like atoms of a non-metal or metalloid to those atoms.", "Electrons between the atoms, as in an electride, count as an atom's unless the density has a maximum there."], "structure": {"cell": {"a": 4.339, "b": 4.827, "c": 12.409}, "sites": [["Ba", "2a", 0, 0, 0], ["Sr", "2b", 0.5, 0, 0.2756], ["Ga", "2a", 0, 0, 0.7076], ["Ge", "2b", 0.5, 0, 0.5848]], "relaxed_in": "r²SCAN", "starting_structure": "a calculated one from the Alexandria database"}, "values": {"mean_charges_e": {"Ba": 1.15, "Sr": 1.31, "Ga": -1.01, "Ge": -1.45}, "mean_basin_volumes_Å3": {"Ba": 31.6, "Sr": 23.6, "Ga": 36.4, "Ge": 38.3}}, "ground_state": {"method": "r²SCAN", "program": "our DFT code", "energy_above_hull_meV_per_atom": 45, "magnetic_order": "none"}, "run_times": {"this_property": ["Our DFT code, r²SCAN single point with Bader charges (4 atoms, 1,600 k-points): 50 s on 4 vCPUs (AMD EPYC)."]}}